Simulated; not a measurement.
{"subject": "A step of wet etching: the Si–O bond of Si(CH=CH₂)(OH)₂–OSiH₃, attacked in water by F⁻, with 3 further water molecules", "context": "The cluster is a free molecule that stands for one site of a low-k film or a silane's monolayer, with no lattice to hold it. The etchant is met in ammonium fluoride and buffered HF. Clusters and etchants are crossed systematically, so this needn't be a workable etch, and one step's rate isn't a film's etch rate.", "cluster_smiles": "C=C[Si:1](O)(O)[O:2][SiH3]", "etchant_smiles": "[F-:3]", "numbered_atoms": "1 is the centre, 2 leaves it, and 3 or an atom like it attacks. Protons on N, O, S and halogens are free to move, so the names are of the starting forms.", "total_charge": -1, "method": {"search": "A learned potential (OrbMol-v2), with a correction for the solvent that we fitted to DFT, searched at random for the complexes, intermediates and saddles, with protons passing directly or by way of the other molecules. It kept only paths on which the named etchant breaks the named bond, though a water may bind the centre too, and which leave the cluster's other bonds whole. So an attack by another of the molecules, on another bond or on a capping group may be faster. Most of that search ran on a quicker network that we taught to copy the potential, which then refined the lowest. All structures are closed shells, so no path by way of radicals, or of the solid's own electrons and holes, was searched.", "structures_and_vibrations": "B3LYP-D4 in PySCF, in a C-PCM continuum of water with SMD's radii (but at least 2 Å for metals), then converged the lowest candidates, followed each saddle downhill to both its ends by relaxations in short steps, and gave the vibrations, by differences of its forces. Its basis is def2-SVP on H to F, and def2-TZVP on heavier atoms without the main groups' f functions, with diffuse functions on N, chalcogens and halogens. Every structure, vibration and energy here is from DFT or beyond. ", "energies": "Final energies are single points by PySCF, in the def2-TZVPD basis with density fitting, in SMD's continuum of water at 25 °C, with SMD18's radii for Br and I and at least 2 Å for each metal. Elements past Kr have def2's scalar-relativistic core potentials, and there is no other relativity, no spin–orbit coupling and no counterpoise correction. The second continuum is C-PCM, with 1.2 times the van der Waals radii (1.32 Å for H, and at least 2.4 Å for metals) and no surface tensions. The values in a vacuum are on the same structures. There most ions with two or more negative charges don't bind their last electrons, which only the basis holds in. CCSD(T) is a composite estimate of its basis limit in a vacuum, with ωB97M-V's solvation energy added: Hartree–Fock in quadruple zeta, MP2's correlation extrapolated from triple and quadruple zeta (both by PySCF), and Psi4's DLPNO-CCSD(T) less its local MP2 in triple zeta, with its normal cut-offs, but for a tight one on pairs and looser ones on triples. The bases are jun-cc-pV(n+d)Z for H, B to F and Al to Cl, cc-pwCVnZ for the d block, and aug-cc-pwCVnZ less its highest diffuse shell for the heavier p block, with core potentials from Cu on. The d block's outer cores and the heavier p block's d shells are correlated, and other cores are frozen. On 14 small reactions of ours, the local approximation was 0.014 eV (0.6% of their mean size) from canonical CCSD(T) on average, and at most 0.04 eV (3%), and bound every complex a little too weakly.", "charges_and_bond_orders": "Charges, Wiberg's bond orders (both in intrinsic atomic orbitals) and frontier levels are ωB97M-V's in SMD. Atoms are numbered by their lines in that point's own structure, and angles are in degrees.", "free_energies": "A free energy adds to each method's energy the zero-point and thermal terms of a rigid rotor and harmonic oscillator, with Grimme's free-rotor entropy for soft modes, at 1 mol/L. Each state is the lowest arrangement that was found for it, with no symmetry number or entropy of conformers, so values are for one bond. Changes of conformer and of hydrogen bonds, the moves of protons away from an intermediate's centre or within the reactants' and products' complexes, and a metal's uptake of water are all taken to be fast.", "barriers_and_rates": "The barrier is the largest rise in free energy along the path, from the separate reactants, their complex, or any intermediate that is reached before that rise's top. B3LYP-D4, with estimated thermal terms, judges which minima off the path are so reached. But where such a minimum seemed deep enough to raise the barrier, and its way in lay within about 30 kJ/mol of that top, ωB97M-V at 25 °C settles it for all methods. Every method's barrier is along the path that is lowest by ωB97M-V, which needn't be its own lowest. Rates are Eyring's, with no tunnelling or recrossing. The continuum is that of pure water at 25 °C at every temperature, which is a rough stand-in for a hot or concentrated bath, and its own entropy is counted in the energy. Bringing molecules together costs a gas's entropy here, so a barrier from the separate reactants probably grows too fast with temperature, by roughly 15 kJ/mol in 100 K, and these rates give no reliable activation energy."}, "known_errors": "These calculations missed their check against measurements, in every method. On 31 measured rates of molecules in water, ωB97M-V's barriers are 13 kJ/mol (17%) off on average, which is over a hundredfold in rate. It orders 49 of 53 clearly different pairs of molecules' rates rightly, but its differences are about as far off as the measured ones are large. Against 19 etch rates of Si, Ge and their compounds, each taken as one site's barrier, it's 27 kJ/mol (30%) off, and orders only 16 of 21 clear pairs rightly, so it doesn't predict selectivities. Its 22 activation energies are 30 kJ/mol (51%) too low on average. No molecule tested an oxidation, fluoride's attack on Si, or any bond of Si or Ge but Si–O, and nothing tested HfO₂, ZrO₂, a low-k film or any III–V compound but AlN. For Si–O bonds, ωB97M-V's barriers are 13 kJ/mol (19%) too high on average for four methylsiloxanes with H₃O⁺ and OH⁻, but 30 (30%) too low against six etch rates of silica. In our own tests, three new searches in place of the one, with an earlier and less thorough way of following them up, moved 102 barriers by 4 kJ/mol (6%) on average, 13 of them by over 10, and by at most 26. Converging and vibrating the structures again in a triple-zeta basis on every atom moved 21 smaller cases' barriers by 1.2 kJ/mol (1.4%) on average, and by at most 4. The forces leave out the grid's response. Adding it, on a finer grid, moved 34 structures' free energies by 0.3 kJ/mol on average (0.4% of a typical barrier), and by at most 3.", "separate_reactants": {"about": "The zero of every level is the cluster alone at 1 mol/L, and the etchant together with its waters at 1 mol/L, each in the continuum.", "cluster": {"centre": "Si3", "centre's_charge": 1.85, "centre's_neighbours": [{"atoms": "Si3–O6", "group": "O(Si), which leaves", "length_ang": 1.632, "bond_order": 0.72, "charge": -1.02, "hydrogen_bonds_accepted": 0}, {"atoms": "Si3–C2", "group": "CH(C)", "length_ang": 1.841, "bond_order": 0.78, "charge": -0.62, "angle_from_the_leaving_atom": 110}, {"atoms": "Si3–O4", "group": "OH", "length_ang": 1.647, "bond_order": 0.74, "charge": -0.91, "hydrogen_bonds_accepted": 0, "angle_from_the_leaving_atom": 108}, {"atoms": "Si3–O5", "group": "OH", "length_ang": 1.642, "bond_order": 0.76, "charge": -0.91, "hydrogen_bonds_accepted": 0, "angle_from_the_leaving_atom": 112}], "highest_filled_eV": -10.318, "lowest_empty_eV": 0.797}, "etchant_with_its_waters": {"molecules": "F⁻ + 3 H₂O", "highest_filled_eV": -11.043, "imaginary_modes_counted_as_real_per_cm": ["44i"]}}, "mechanism": "associative: the centre takes a new group, and the bond breaks afterwards", "lowest_path_found": [{"point": "the reactants' complex", "molecules": "Si₂C₂H₈O₃ + F⁻ + 3 H₂O", "free_energy_at_25_C_kJ_per_mol": {"ωB97M-V": 16.1, "PBE0-D3(BJ)": 11.2, "r²SCAN-D4": 7.1, "LC-ωPBE-D3(BJ)": 20.0, "CCSD(T)": 20.6, "ωB97M-V in C-PCM": 11.0}, "energy_without_thermal_terms_by_ωB97M-V_kJ_per_mol": -61.2, "centre": "Si3", "centre's_charge": 1.8, "centre's_neighbours": [{"atoms": "Si3–O6", "group": "O(Si), which leaves", "length_ang": 1.647, "bond_order": 0.69, "charge": -1.02, "hydrogen_bonds_accepted": 0}, {"atoms": "Si3–C2", "group": "CH(C)", "length_ang": 1.845, "bond_order": 0.78, "charge": -0.61, "angle_from_the_leaving_atom": 109}, {"atoms": "Si3–O4", "group": "OH", "length_ang": 1.635, "bond_order": 0.79, "charge": -0.96, "hydrogen_bonds_accepted": 0, "angle_from_the_leaving_atom": 110}, {"atoms": "Si3–O5", "group": "OH", "length_ang": 1.64, "bond_order": 0.78, "charge": -0.94, "hydrogen_bonds_accepted": 0, "angle_from_the_leaving_atom": 108}]}, {"point": "saddle 1", "what": "Between the two ends of its descents, Si3–F8 forms.", "unstable_mode_per_cm": "113i", "that_mode_mostly_changes": ["Si3–F8"], "free_energy_at_25_C_kJ_per_mol": {"ωB97M-V": 38.7, "PBE0-D3(BJ)": 47.0, "r²SCAN-D4": 34.5, "LC-ωPBE-D3(BJ)": 50.9, "CCSD(T)": 44.2, "ωB97M-V in C-PCM": 37.3}, "energy_without_thermal_terms_by_ωB97M-V_kJ_per_mol": -39.1, "centre": "Si3", "centre's_charge": 1.78, "centre's_neighbours": [{"atoms": "Si3–O6", "group": "O(Si), which leaves", "length_ang": 1.695, "bond_order": 0.61, "charge": -1.04, "hydrogen_bonds_accepted": 0}, {"atoms": "Si3–C2", "group": "CH(C)", "length_ang": 1.867, "bond_order": 0.75, "charge": -0.59, "angle_from_the_leaving_atom": 101}, {"atoms": "Si3–O4", "group": "OH", "length_ang": 1.659, "bond_order": 0.74, "charge": -0.92, "hydrogen_bonds_accepted": 0, "angle_from_the_leaving_atom": 97}, {"atoms": "Si3–O5", "group": "OH", "length_ang": 1.67, "bond_order": 0.72, "charge": -0.92, "hydrogen_bonds_accepted": 0, "angle_from_the_leaving_atom": 94}, {"atoms": "Si3–F8", "group": "F", "length_ang": 2.148, "bond_order": 0.23, "charge": -0.65, "hydrogen_bonds_accepted": 2, "angle_from_the_leaving_atom": 175}]}, {"point": "intermediate 1", "what": "an adduct", "molecules": "Si₂C₂H₈O₃F⁻ + 3 H₂O", "free_energy_at_25_C_kJ_per_mol": {"ωB97M-V": 33.7, "PBE0-D3(BJ)": 39.7, "r²SCAN-D4": 31.2, "LC-ωPBE-D3(BJ)": 42.8, "CCSD(T)": 35.9, "ωB97M-V in C-PCM": 31.8}, "energy_without_thermal_terms_by_ωB97M-V_kJ_per_mol": -49.7, "centre": "Si3", "centre's_charge": 1.8, "centre's_neighbours": [{"atoms": "Si3–O6", "group": "O(Si), which leaves", "length_ang": 1.786, "bond_order": 0.5, "charge": -1.02, "hydrogen_bonds_accepted": 1}, {"atoms": "Si3–C2", "group": "CH(C)", "length_ang": 1.883, "bond_order": 0.73, "charge": -0.59, "angle_from_the_leaving_atom": 95}, {"atoms": "Si3–O4", "group": "OH", "length_ang": 1.692, "bond_order": 0.69, "charge": -0.91, "hydrogen_bonds_accepted": 0, "angle_from_the_leaving_atom": 89}, {"atoms": "Si3–O5", "group": "OH", "length_ang": 1.7, "bond_order": 0.67, "charge": -0.88, "hydrogen_bonds_accepted": 1, "angle_from_the_leaving_atom": 90}, {"atoms": "Si3–F8", "group": "F", "length_ang": 1.756, "bond_order": 0.46, "charge": -0.68, "hydrogen_bonds_accepted": 0, "angle_from_the_leaving_atom": 175}]}, {"point": "saddle 2", "what": "Between the two ends of its descents, Si3–O6 breaks.", "unstable_mode_per_cm": "160i", "that_mode_mostly_changes": ["Si3–O6"], "free_energy_at_25_C_kJ_per_mol": {"ωB97M-V": 59.9, "PBE0-D3(BJ)": 61.3, "r²SCAN-D4": 50.4, "LC-ωPBE-D3(BJ)": 69.8, "CCSD(T)": 63.5, "ωB97M-V in C-PCM": 56.4}, "energy_without_thermal_terms_by_ωB97M-V_kJ_per_mol": -19.9, "centre": "Si3", "centre's_charge": 1.84, "centre's_neighbours": [{"atoms": "Si3–O6", "group": "O(Si), which leaves", "length_ang": 2.333, "bond_order": 0.21, "charge": -1.03, "hydrogen_bonds_accepted": 2}, {"atoms": "Si3–C2", "group": "CH(C)", "length_ang": 1.852, "bond_order": 0.75, "charge": -0.6, "angle_from_the_leaving_atom": 83}, {"atoms": "Si3–O4", "group": "OH", "length_ang": 1.643, "bond_order": 0.77, "charge": -0.93, "hydrogen_bonds_accepted": 0, "angle_from_the_leaving_atom": 85}, {"atoms": "Si3–O5", "group": "OH", "length_ang": 1.658, "bond_order": 0.74, "charge": -0.91, "hydrogen_bonds_accepted": 0, "angle_from_the_leaving_atom": 81}, {"atoms": "Si3–F8", "group": "F", "length_ang": 1.666, "bond_order": 0.54, "charge": -0.63, "hydrogen_bonds_accepted": 0, "angle_from_the_leaving_atom": 175}]}, {"point": "the products' complex", "molecules": "SiC₂H₅O₂F + SiH₃O⁻ + 3 H₂O", "free_energy_at_25_C_kJ_per_mol": {"ωB97M-V": 31.9, "PBE0-D3(BJ)": 23.1, "r²SCAN-D4": 14.1, "LC-ωPBE-D3(BJ)": 40.0, "CCSD(T)": 33.0, "ωB97M-V in C-PCM": 26.2}, "energy_without_thermal_terms_by_ωB97M-V_kJ_per_mol": -42.6, "centre": "Si3", "centre's_charge": 1.88, "centre's_neighbours": [{"atoms": "Si3–O6", "group": "O(Si), which leaves", "length_ang": 3.637, "bond_order": 0, "charge": -1.03, "hydrogen_bonds_accepted": 3}, {"atoms": "Si3–C2", "group": "CH(C)", "length_ang": 1.847, "bond_order": 0.75, "charge": -0.64}, {"atoms": "Si3–O4", "group": "OH", "length_ang": 1.63, "bond_order": 0.78, "charge": -0.95, "hydrogen_bonds_accepted": 0}, {"atoms": "Si3–O5", "group": "OH", "length_ang": 1.618, "bond_order": 0.81, "charge": -0.96, "hydrogen_bonds_accepted": 0}, {"atoms": "Si3–F8", "group": "F", "length_ang": 1.626, "bond_order": 0.61, "charge": -0.6, "hydrogen_bonds_accepted": 0}], "imaginary_modes_counted_as_real_per_cm": ["26i"]}], "barrier": {"at_25_C_kJ_per_mol": {"ωB97M-V": 59.9, "PBE0-D3(BJ)": 61.3, "r²SCAN-D4": 50.4, "LC-ωPBE-D3(BJ)": 69.8, "CCSD(T)": 63.5, "ωB97M-V in C-PCM": 56.4}, "range_over_the_methods_kJ_per_mol": 19.4, "that_range_as_percent_of_ωB97M-V's_barrier": 32, "by_ωB97M-V_it_runs": "from the separate reactants to saddle 2", "its_parts_by_ωB97M-V_kJ_per_mol": {"energy_in_a_vacuum": -99.4, "the_continuum": 79.5, "zero_point_energy": 16.5, "thermal_enthalpy": -6.6, "minus_T_times_entropy": 70.0}, "the_same_rise_by_the_structures'_B3LYP-D4_kJ_per_mol": 75.9}, "rates": [{"celsius": 25, "barrier_by_ωB97M-V_kJ_per_mol": 59.9, "log10_of_the_rate_per_second_with_1_mol_per_L_of_etchant": {"ωB97M-V": 2.3, "PBE0-D3(BJ)": 2.1, "r²SCAN-D4": 4.0, "LC-ωPBE-D3(BJ)": 0.6, "CCSD(T)": 1.7, "ωB97M-V in C-PCM": 2.9}, "log10_of_the_dilute_rate_constant_from_the_separate_reactants_by_ωB97M-V_L_per_mol_s": 2.3}, {"celsius": 80, "barrier_by_ωB97M-V_kJ_per_mol": 72.0, "log10_of_the_rate_per_second_with_1_mol_per_L_of_etchant": {"ωB97M-V": 2.2, "PBE0-D3(BJ)": 2.0, "r²SCAN-D4": 3.6, "LC-ωPBE-D3(BJ)": 0.7, "CCSD(T)": 1.7, "ωB97M-V in C-PCM": 2.7}}], "net_reaction": {"about": "That bond's reaction with the neutral reagent, between separate molecules in the continuum with no explicit water, each at 1 mol/L but for water, which is pure. Against eight measured equilibria, ωB97M-V's net reactions are 28 kJ/mol (109%) too favourable for the four in which HF replaces a borate's OH, and 6 (47%) off on average for the rest. Against the NBS tables (Wagman et al., J. Phys. Chem. Ref. Data 11, Suppl. 2, 1982), ωB97M-V in SMD hydrates a lone HF 14 kJ/mol (43%) too weakly, and a water 4 kJ/mol (16%) too strongly, which by itself makes the side with HF too high.", "smiles": "C=C[Si](O)(O)O[SiH3] + F >> C=C[Si](O)(O)F + O[SiH3]", "free_energy_at_25_C_kJ_per_mol": {"ωB97M-V": -32.1, "PBE0-D3(BJ)": -29.7, "r²SCAN-D4": -34.4, "LC-ωPBE-D3(BJ)": -28.5, "CCSD(T)": -30.1, "ωB97M-V in C-PCM": -28.8}, "energy_without_thermal_terms_by_ωB97M-V_kJ_per_mol": -26.3}, "starts_in_the_search": 8477, "series": ["Si(OH)₂R–OSiH₃, in which what changes is the group R on the centre", "Si(CH=CH₂)(OH)₂–OSiH₃ with each etchant"], "structures_ang": {"the separate cluster": ["C -1.118 0.999 1.695", "C -0.711 -0.279 1.630", "Si 0.383 -0.947 0.309", "O 1.824 -1.505 0.879", "O -0.372 -2.251 -0.342", "O 0.685 0.202 -0.809", "Si 0.195 1.122 -2.082", "H -1.760 1.365 2.504", "H -0.826 1.739 0.941", "H -1.037 -0.968 2.422", "H 2.472 -0.868 1.216", "H 0.104 -2.807 -0.979", "H 0.325 2.551 -1.716", "H 1.055 0.826 -3.252", "H -1.219 0.820 -2.415"], "the reactants' complex": ["C 1.278 -2.886 -2.409", "C 0.616 -2.950 -1.243", "Si 0.198 -1.480 -0.209", "O -1.427 -1.369 -0.069", "O 0.927 -1.639 1.252", "O 0.789 -0.123 -0.930", "Si 0.530 1.155 -1.923", "F -2.309 0.165 1.747", "O 0.003 0.182 2.998", "O -1.791 2.531 0.842", "O 0.750 2.633 1.851", "H 1.624 -1.933 -2.824", "H 1.505 -3.780 -3.001", "H 0.298 -3.939 -0.884", "H -1.812 -0.765 0.645", "H -1.910 2.517 -0.119", "H 1.236 2.336 -1.373", "H 1.060 0.853 -3.276", "H -0.921 1.455 -2.025", "H -0.919 0.181 2.624", "H 0.378 1.033 2.678", "H -2.039 1.613 1.154", "H 0.656 -0.984 1.957", "H 1.407 2.534 1.147", "H -0.125 2.660 1.388"], "saddle 1": ["C 2.561 1.583 -0.817", "C 1.725 0.543 -0.663", "Si 0.484 0.382 0.722", "O -1.121 0.402 0.302", "O 0.941 -0.368 2.143", "O 0.532 1.945 1.377", "Si -0.220 3.365 1.103", "F 0.424 -1.666 0.081", "O -0.252 -2.103 -2.413", "O -2.660 -1.656 -1.012", "O -1.486 -3.179 1.066", "H 2.571 2.427 -0.118", "H 3.277 1.636 -1.646", "H 1.786 -0.261 -1.406", "H -1.522 -0.368 -0.148", "H 1.025 -1.325 2.022", "H -1.562 3.406 1.741", "H 0.605 4.453 1.687", "H -0.391 3.634 -0.349", "H 0.096 -1.925 -1.500", "H 0.030 -1.341 -2.939", "H -1.950 -1.840 -1.665", "H -2.461 -2.280 -0.280", "H -0.716 -2.627 0.768", "H -1.715 -2.837 1.943"], "intermediate 1": ["C -0.202 2.170 -0.110", "C -1.131 1.242 -0.389", "Si -1.339 -0.448 0.417", "O -2.120 -0.579 1.913", "O -0.849 -1.843 -0.422", "O 0.229 -0.401 1.269", "Si 0.617 -0.198 2.842", "F -2.890 -0.632 -0.385", "O 1.377 0.580 -2.725", "O 2.365 -0.524 -0.411", "O -0.528 -1.465 -3.168", "H -0.189 3.147 -0.608", "H 0.587 1.997 0.629", "H -1.880 1.514 -1.146", "H -3.082 -0.641 1.829", "H 0.030 -2.141 -0.149", "H 0.255 -1.369 3.684", "H 2.094 -0.031 2.917", "H -0.005 1.014 3.438", "H 0.774 1.254 -2.372", "H 1.780 0.189 -1.909", "H 1.605 -0.449 0.222", "H 3.067 0.022 -0.026", "H -0.710 -1.655 -2.220", "H 0.144 -0.750 -3.120"], "saddle 2": ["C -1.141 -0.931 -3.299", "C -0.746 -1.292 -2.069", "Si 0.891 -0.848 -1.326", "O 1.333 -1.646 0.041", "O 1.554 0.637 -1.651", "O -0.425 0.449 0.098", "Si -1.792 1.227 -0.295", "F 1.927 -1.661 -2.345", "O -0.459 -1.265 2.135", "O 1.273 1.791 1.662", "O 1.112 0.268 3.919", "H -2.128 -1.199 -3.696", "H -0.500 -0.341 -3.965", "H -1.442 -1.871 -1.449", "H 0.769 -1.556 0.842", "H 1.121 1.346 -1.154", "H -1.696 1.956 -1.595", "H -2.976 0.324 -0.392", "H -2.126 2.253 0.740", "H 0.046 -0.819 2.850", "H -0.601 -0.552 1.455", "H 2.131 1.743 1.214", "H 0.642 1.295 1.062", "H 1.268 0.856 3.136", "H 1.964 -0.164 4.082"], "the products' complex": ["C -2.871 1.401 -0.639", "C -1.908 1.819 0.201", "Si -1.251 0.806 1.599", "O -1.933 -0.673 1.660", "O 0.366 0.813 1.673", "O 1.743 -0.023 -0.293", "Si 3.092 0.732 -0.765", "F -1.723 1.507 2.987", "O -1.027 -2.411 -0.146", "O 1.636 -2.504 0.616", "O -0.256 -0.471 -1.969", "H -3.338 0.415 -0.534", "H -3.231 2.023 -1.466", "H -1.478 2.816 0.039", "H -1.626 -1.360 0.998", "H 0.928 0.493 0.870", "H 3.051 1.115 -2.210", "H 4.312 -0.113 -0.586", "H 3.333 1.993 0.002", "H -0.865 -1.783 -0.892", "H -0.114 -2.583 0.190", "H 1.744 -1.559 0.293", "H 1.770 -2.459 1.574", "H -0.874 0.265 -1.833", "H 0.522 -0.258 -1.371"]}, "run_times": ["search by a learned potential (OrbMol-v2) plus a model of solvation (25 atoms): 972 s on 32 vCPUs (AMD EPYC).", "convergence of saddles, with the descents to their ends, by B3LYP-D4 in C-PCM water, in PySCF, 2 runs (25 atoms): 468 to 517 s each on 8 vCPUs (AMD EPYC).", "relaxation of the lowest candidates by B3LYP-D4 in C-PCM water, in PySCF, 3 runs (25 atoms): 335 to 348 s each on 8 vCPUs (AMD EPYC).", "vibrations by B3LYP-D4 in C-PCM water, in PySCF, 6 runs (15 to 25 atoms): 150 to 807 s each on 16 vCPUs (AMD EPYC, Intel Xeon).", "search by a learned potential (OrbMol-v2) plus a model of solvation, 3 runs (10 to 15 atoms): 30 to 170 s each on 16 vCPUs (AMD EPYC, Intel Xeon).", "relaxation of the lowest candidates by B3LYP-D4 in C-PCM water, in PySCF, 5 runs (2 to 15 atoms): 12 to 187 s each on 4 vCPUs (AMD EPYC, Intel Xeon).", "vibrations by B3LYP-D4 in C-PCM water, in PySCF, 4 runs (2 to 11 atoms): 7 to 165 s each on 4 vCPUs (AMD EPYC, Intel Xeon).", "search by a learned potential (OrbMol-v2) plus a model of solvation, 2 runs (2 to 6 atoms): 11 to 18 s each on 4 vCPUs (AMD EPYC).", "def2-TZVPD single points in PySCF, in four functionals in SMD water, and in ωB97M-V also in C-PCM and a vacuum, 10 runs (2 to 25 atoms): 11 to 991 s each on 4 vCPUs (AMD EPYC, Intel Xeon)."]}